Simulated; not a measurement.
{"formula": "C8H8CuN6O4", "space_group": "P2_1/c", "property": "effective masses", "method": {"name": "r²SCAN+rVV10 without spin–orbit coupling or phonons, as the bare bands' conductivity masses, averaged over each edge's carriers at 300 K", "program": "The DFT code and BoltzTraP2 26.3.1", "known_error": "We have no test on magnets or on bands as narrow as its holes', whose masses depend strongly on the functional, and whose real carriers often hop as small polarons."}, "notes": ["The layers lie in the bc plane.", "A carrier's mass is the harmonic mean over directions.", "The distance to the next band is the least at one k-point, among the states within 0.1 eV of the edge.", "A density-of-states mass is that of one band with both spins which would hold as many carriers.", "The moments are held in their order, which a real crystal may have lost at 300 K. Another order, even of nearly the same energy, can halve or double a heavy mass.", "Values are capped at 50 mₑ. A heavier mass is only rough, and the interpolation's noise can make it far too light.", "Coordinates of k are in the reciprocal axes of the conventional cell.", "The remaining notes are on the crystal's structure and ground state.", "Without a U, the gap in r²SCAN+rVV10 of a compound with moments on an open d shell can be several times too narrow.", "r²SCAN+rVV10 can choose the wrong magnetic order, or give one to a crystal that really has none."], "caution": "Some of these results are doubtful; see the notes after them.", "values": {"electron_mass_mₑ": 2.5, "electron_masses_by_direction_mₑ": {"along c": 1.6, "along b": 1.7, "normal to the bc plane": "over 50"}, "electron_mass_within_layers_mₑ": 1.7, "electron_density_of_states_mass_mₑ": 2.1, "effective_density_of_conduction_states_at_300_K_per_cm3": 7.7e+19, "conduction_bottom_at": "zone-boundary point k = (0.5, 0, 0)", "distance_to_the_next_conduction_band_of_its_spin_eV": 0.14, "distance_to_the_conduction_bottom_of_the_other_spin_eV": 0.1, "hole_mass_mₑ": 8.0, "hole_masses_by_direction_mₑ": {"along c": 4.0, "along b": 8.2, "normal to the bc plane": "over 50"}, "hole_mass_within_layers_mₑ": 5.4, "hole_density_of_states_mass_mₑ": 6.8, "effective_density_of_valence_states_at_300_K_per_cm3": 4.4e+20, "valence_top_at": "zone-boundary point k = (0.5, 0.5, −0.5)", "distance_to_the_next_valence_band_of_its_spin_eV": 0.0, "distance_to_the_valence_top_of_the_other_spin_eV": 0.66}, "structure": {"cell": {"a": 11.605, "b": 6.434, "c": 7.395, "beta": 106.19}, "sites": [["Cu", "2a", 0, 0, 0], ["C", "4e", 0.17, 0.0381, 0.8003], ["C", "4e", 0.2283, 0.0453, 0.6579], ["C", "4e", 0.2332, 0.5144, 0.494], ["C", "4e", 0.4211, 0.5672, 0.7159], ["O", "4e", 0.0116, 0.6507, 0.8774], ["O", "4e", 0.351, 0.5345, 0.5242], ["N", "4e", 0.054, 0.0836, 0.7744], ["N", "4e", 0.1725, 0.5289, 0.6145], ["N", "4e", 0.2784, 0.0432, 0.5423], ["H", "4e", 0.2164, 0.5488, 0.7531], ["H", "4e", 0.3945, 0.7116, 0.7703], ["H", "4e", 0.4088, 0.0628, 0.3033], ["H", "4e", 0.4865, 0.0759, 0.7891]], "relaxed_in": "r²SCAN+rVV10", "starting_structure": "a measured one from the Crystallography Open Database"}, "ground_state": {"method": "r²SCAN+rVV10", "program": "dft", "energy_above_hull_meV_per_atom": 421, "magnetic_order": "ferromagnetic", "kind_of_order_is_decided_in_this_method": false}, "notes_on_the_results": {"notes": ["Electrons, whose edge lies at the zone-boundary point k = (0.5, 0, 0): 1.63 mₑ along c, 1.70 along b and 3800 normal to the bc plane, with a harmonic mean of 2.50. Within the layers the mass runs from 1.63 mₑ along c to 1.70 along b, with a harmonic mean of 1.67. Their density-of-states mass, that of one band with both spins which would hold as many carriers as all their valleys do, is 2.11 mₑ. At the edge's own wavevector, the next band of its spin lies 0.66 eV higher. Among the states within 0.1 eV of the edge, that vertical distance falls to about 0.14 eV. The other spin's edge lies about 0.10 eV higher.", "Holes, whose edge lies at the zone-boundary point k = (0.5, 0.5, −0.5): 4.03 mₑ along c, 8.25 along b and 140 normal to the bc plane, with a harmonic mean of 7.97. Within the layers the mass runs from 4.03 mₑ along c to 8.25 along b, with a harmonic mean of 5.42. Their density-of-states mass, that of one band with both spins which would hold as many carriers as all their valleys do, is 6.78 mₑ. Two bands of one spin meet at the edge. The other spin's edge lies about 0.66 eV lower.", "The gap of these bands, 1.03 eV, is well under HSE06's, 2.50, but HSE06 can overstate the gaps of such compounds, so either may be the nearer.", "The remaining notes are on the crystal's structure and ground state.", "Its volume ends 6% smaller than in the measured structure from which it began. The calculation leaves out thermal and zero-point expansion.", "The magnetic order is undecided, since the lowest states are too close to rank with confidence.", "The gap depends on the order: in r²SCAN+rVV10 and on the same k-points, another state, with opposed spins and no net moment, has a gap that is 0.10 eV wider."]}, "run_times": {"this_property": ["r²SCAN+rVV10 single point with band energies, 6 runs (54 atoms, 96 k-points, spin-polarised): from 39 s (bands at 36 k-points) to 3.3 min (bands at 320 k-points) on 16 vCPUs (AMD EPYC), summing to 11 min.", "BoltzTraP2, band interpolation and Boltzmann transport (54 atoms, 8 bands, 483 irreducible k-points): 4 s on 4 vCPUs (AMD EPYC).", "Together these used 2.8 vCPU-hours."]}}